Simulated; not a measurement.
{"formula": "CaSc2Se4", "space_group": "Fd-3m", "property": "spin–orbit splittings at the band edges", "method": {"name": "r²SCAN with spin–orbit coupling", "program": "dft", "known_error": "In our tests on 11 semiconductors with no atom heavier than tellurium, r²SCAN's split-off energies were typically 5% under the measured ones (in Carrier and Wei, arXiv:cond-mat/0403409), while its gaps are usually too narrow, and its spin splittings have had only one test against measurement (Sakano et al., arXiv:1205.3005)."}, "notes": ["The bands, and so the gap, were made self-consistent with spin–orbit coupling, with no atom moved.", "The crystal has an inversion, which with time reversal keeps every level twofold, so no band's spins are split.", "The remaining notes are on the crystal's structure and ground state.", "The gap in r²SCAN+rVV10 is typically 20 to 30% too narrow, by our tests."], "caution": "The crystal's structure or ground state is in some doubt; see the notes after the results.", "values": {"r²SCAN_gap_without_the_coupling_eV": 1.98, "r²SCAN_gap_with_the_coupling_eV": 1.86, "valence_top_at": "Γ", "conduction_bottom_at": "Γ", "valence_split_off_energy_eV": 0.39, "valence_spin_splitting_meV": 0, "valence_spin_splitting_coefficient_α_eV_Å": 0, "conduction_spin_splitting_meV": 0, "conduction_spin_splitting_coefficient_α_eV_Å": 0}, "structure": {"origin_choice": 2, "cell": {"a": 11.49}, "sites": [["Ca", "8a", 0.125, 0.125, 0.125], ["Sc", "16d", 0.5, 0.5, 0.5], ["Se", "32e", 0.2636, 0.2636, 0.2636]], "relaxed_in": "r²SCAN+rVV10", "starting_structure": "a calculated one from the Open Quantum Materials Database"}, "ground_state": {"method": "r²SCAN+rVV10", "program": "dft", "energy_above_hull_meV_per_atom": 105, "magnetic_order": "none"}, "notes_on_the_results": {"notes": ["Without the coupling, the valence edge at Γ is a threefold level. With it, the edge there is fourfold, counting spins, and a twofold level lies 389 meV lower, which is the split-off energy.", "Without the coupling, the conduction edge isn't a threefold level that lies clear of the other bands, so it gets no split-off energy.", "The remaining notes are on the crystal's structure and ground state.", "Another structure of this formula, one built by analogy with a form of CaSc₂S₄, in space group Pnma, lies 97 meV per atom below the crystal."]}, "run_times": {"this_property": ["r²SCAN single point, 2 runs (14 atoms): 9 s (3×3×3 k-mesh) and 16 s (5×5×5 k-mesh) on 4 vCPUs (Intel Xeon).", "r²SCAN single point with band energies, 2 runs (14 atoms, 3×3×3 k-mesh): 14 s (bands at 2 k-points) and 31 s (bands at 22 k-points) on 4 vCPUs (Intel Xeon).", "r²SCAN+SOC single point with band energies (14 atoms, 3×3×3 k-mesh, with a search for the band edges over many further k-points): 6 s on 16 vCPUs (AMD EPYC).", "Together these used 6.3 vCPU-minutes."]}}